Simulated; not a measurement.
{"what": "The passage of one Cu atom through graphene with no defect, at 6% biaxial tension.", "series": ["Metals through graphene with no defect, at 6% biaxial tension (the metal changes)", "Cu through graphene with no defect, under biaxial tension (the strain changes)"], "method": "Plane-wave PAW DFT in our DFT code, with a smooth cutoff about 450 eV, Gaussian smearing of 0.05 eV, a dipole correction and a search for lower electronic states at each minimum and top. Structures, and every value that names no other method, are from r²SCAN+rVV10 on a shifted 2×2 k-mesh, at its own lattice constant. The values of HSE06+rVV10, rev-vdW-DF2, RPBE are single points at those structures, and not their own minima or saddles. HSE06's rVV10 has our DFT code's own fitted damping. RPBE has no dispersion. Each value under energies includes the change that r²SCAN+rVV10 gave on a shifted 4×4 k-mesh. The periodic cell is neutral, with one guest, and the sheet free-standing, with no substrate, metal film or field. Energies are static, with no zero-point or thermal terms, and with collinear spin and no spin–orbit coupling.", "search": "The learned potential PET-MAD-S 1.6 proposed the structures: it dropped the atom on up to ten spots of each face (or of one, where they're alike) and put it at 16 random places in the sheet, all within 2.3 Å of the cell's middle, and relaxed 4 ways through, of which 1 had its minima relaxed in DFT. The minima and tops given here were then relaxed in r²SCAN+rVV10, with every atom free and the cell fixed, the tops by a climbing elastic band. The atom was also dropped on any of the usual sites that those lacked in r²SCAN+rVV10 itself. The path is the lowest over all those hops, which may be joined through copies by symmetry. Hops that looked far lower than the highest weren't climbed. No path was tried on which the atom stays behind in place of one of the sheet's, so a lower route may exist. The landings and the path were chosen on the coarser k-mesh. In choosing the deepest minimum, one more within 0.15 eV of the lowest was also compared on the finer one.", "lab_check": "The barriers are unchecked, as we found no measured one for a metal's passage through a known opening. Against related measurements, mostly on supported sheets or bulk crystals, r²SCAN+rVV10 missed two of our marks. Taking a top under the free atom's energy plus 0.3 eV as passable, it gave 4 of 5 reported outcomes (3 of them inferred with DFT's help), but not the only one that was blocked, Au at bilayer silica. For K on graphene it gave a binding 46% (0.46 eV) stronger, and a height just over 7% lower, than those on graphite, against marks of 25% and 7%. It met our marks on 6 bond lengths in graphene's holes (1.2% off on average; 4 are EXAFS fits of N-doped carbon powders) and on adatoms' sites and magnetism (5 of 6 right, but not Co's site).", "known_errors": "The search can miss a lower path or minimum. A second one, with other random starts and twice the effort, moved 5 of 58 random cases' barriers by over 0.1 eV: one down by 0.4 eV (53%), and four up by 8 to 14%. Another learned potential led DFT to a barrier over 0.1 eV lower in 2 of 27 (by 4 to 5%), and to such a deeper minimum in 1 of 28 (by 7% of its binding). Cells about twice as large moved 10 barriers by 0.05 eV on average (1.5% of their mean, but 45% of the smallest), and their binding energies by up to 7%, though the cases that depend most on the k-mesh weren't among them. In 4 cases VASP, on the same structures, differed by up to 0.02 eV in the barrier (at most 8%) and up to 0.13 eV in the binding energy (29% of that one).", "definitions": "A minimum counts if the guest has pulled none of the sheet's atoms from its place, or else only where no other was found. A landing is the lowest such one that an atom dropped from that side relaxed into, which can lie within the sheet, or at which the proposed paths stopped at over 0.5 Å from the middle on that side, if the way from there has the same top. A barrier is the path's top over that landing, so it leaves out the energy to get away again afterwards. The binding energy is the free atom's and the empty sheet's, less that of the deepest minimum that counts, which needn't lie on the path. A height is over the sheet's middle plane, as that lies about the atom. The solid metal is fcc Cu.", "empty_sheet": {"cell": "C72", "unstrained_lattice_constant_A": 2.455, "faces_are_alike": true, "widest_straight_channel_radius_to_the_nuclei_A": 1.5, "buckling_A": 0.0, "cell_moment_muB": {"r²SCAN+rVV10": 0.0, "HSE06+rVV10": 0.0, "rev-vdW-DF2": 0.0, "RPBE": 0.0}, "work_function_of_the_upper_face_eV": 4.75}, "free_atom_moment_muB": {"r²SCAN+rVV10": 1.0, "HSE06+rVV10": 1.0, "rev-vdW-DF2": 1.0, "RPBE": 1.0}, "energies": {"barrier_from_above_eV": {"r²SCAN+rVV10": 4.32, "HSE06+rVV10": 4.69, "rev-vdW-DF2": 4.74, "RPBE": 5.17}, "binding_energy_eV": {"r²SCAN+rVV10": 0.88, "HSE06+rVV10": 0.49, "rev-vdW-DF2": 0.63, "RPBE": 0.15}, "top_over_the_free_atom_eV": {"r²SCAN+rVV10": 3.43, "HSE06+rVV10": 4.2, "rev-vdW-DF2": 4.1, "RPBE": 5.02}, "deepest_minimum_over_the_solid_metal_eV": {"r²SCAN+rVV10": 3.25}, "top_over_the_solid_metal_eV": {"r²SCAN+rVV10": 7.57}}, "agreement": {"barrier_from_above": "The 4 functionals span 0.85 eV (20% of r²SCAN+rVV10's value), and agree on the sign.", "binding_energy": "The 4 functionals span 0.73 eV (83% of r²SCAN+rVV10's value), and agree on the sign.", "top_over_the_free_atom": "The 4 functionals span 1.59 eV (46% of r²SCAN+rVV10's value), and agree on the sign."}, "rates": {"about": "log₁₀ of the passages a second of an atom at the upper landing, by Arrhenius's law with an assumed, and not calculated, attempt frequency of 10¹³ per second. It leaves out getting away on the far side, and the atom's leaving by easier ways.", "at_100_C": {"r²SCAN+rVV10": -45.3, "HSE06+rVV10": -50.3, "rev-vdW-DF2": -51.0, "RPBE": -56.8, "spread_in_decades": 11.5}, "at_400_C": {"r²SCAN+rVV10": -19.3, "HSE06+rVV10": -22.1, "rev-vdW-DF2": -22.5, "RPBE": -25.7, "spread_in_decades": 6.4}}, "landing_from_above": {"height_A": 1.97, "nearest_neighbours_A": {"C": [2.08, 2.09]}, "guest_hirshfeld_moment_muB": 0.66, "guest_bader_charge_e": 0.21, "largest_move_of_a_sheet_atom_A": 0.05, "cell_moment_muB": {"r²SCAN+rVV10": 0.99, "HSE06+rVV10": 0.93, "rev-vdW-DF2": 0.9, "RPBE": 0.9}, "about_the_moments": "On the finer k-mesh r²SCAN+rVV10 gives the cell 0.71 μB, so these moments, and the splitting of any levels, come partly from the coarser one.", "work_function_of_the_upper_face_eV": 4.44}, "top_of_the_path": {"height_A": -0.54, "nearest_neighbours_A": {"C": [1.91, 1.91, 1.91, 1.91, 1.91, 1.91]}, "guest_hirshfeld_moment_muB": 0.0, "guest_bader_charge_e": 0.75, "sheet_bonds_opened": ["C–C from 1.50 to 2.29 Å", "C–C from 1.50 to 2.29 Å", "C–C from 1.50 to 2.29 Å"], "largest_move_of_a_sheet_atom_A": 0.42, "cell_moment_muB": {"r²SCAN+rVV10": 0.0, "HSE06+rVV10": 0.85, "rev-vdW-DF2": 0.0, "RPBE": 0.0}, "about_the_moments": "On so coarse a k-mesh a hybrid can give a sheet with little or no gap a false moment.", "work_function_of_the_upper_face_eV": 4.14, "energy_of_bending_the_sheet_alone_eV": 6.78}, "path": {"about": "From above to below, in r²SCAN+rVV10, without the finer mesh. Energies count from the landing from above, and the images' include the smearing's entropy.", "steps": [{"minimum_eV": 0.0, "height_A": 1.97, "nearest_neighbours_A": {"C": [2.08, 2.09]}}, {"hop": "climbed", "top_eV": 4.43, "images_height_A": [1.97, 1.82, 1.33, 0.81, 0.11, -0.54, -1.25, -1.76, -1.97], "images_eV": [0.0, 0.12, 0.64, 4.07, 4.29, 4.42, 1.12, 0.14, 0.0], "images_cell_moment_muB": [1.0, 0.9, 0.0, 0.0, 0.0, 0.0, 0.0, 0.8, 1.0]}, {"minimum_eV": 0.0, "height_A": -1.97, "nearest_neighbours_A": {"C": [2.08, 2.09]}}]}, "structures": {"about": "Cartesian positions in Å, from r²SCAN+rVV10, of the guest and of 24 of the sheet's atoms about its way.", "cell": [[15.612, 0.0, 0.0], [-7.806, 13.521, 0.0], [0.0, 0.0, 14.0]], "empty": ["C 0.00 1.50 0.00", "C 1.30 0.75 0.00", "C -1.30 3.76 0.00", "C 0.00 3.00 0.00", "C 2.60 -3.00 0.00", "C 1.30 -0.75 0.00", "C 2.60 -1.50 0.00", "C 2.60 1.50 0.00", "C 3.90 0.75 0.00", "C 1.30 3.76 0.00", "C 2.60 3.00 0.00", "C 3.90 -0.75 0.00", "C -3.90 0.75 0.00", "C -2.60 -3.00 0.00", "C -1.30 -3.76 0.00", "C -3.90 -0.75 0.00", "C -2.60 -1.50 0.00", "C -2.60 1.50 0.00", "C -1.30 0.75 0.00", "C -2.60 3.00 0.00", "C 0.00 -3.00 0.00", "C 1.30 -3.76 0.00", "C -1.30 -0.75 0.00", "C 0.00 -1.50 0.00"], "landing_from_above": ["Cu -0.66 -1.13 1.99", "C 0.00 1.51 0.00", "C 1.31 0.76 0.00", "C -1.30 3.76 0.00", "C 0.00 3.01 0.00", "C 2.61 -3.01 0.00", "C 1.32 -0.75 0.00", "C 2.61 -1.50 0.00", "C 2.60 1.50 0.00", "C 3.91 0.75 0.00", "C 1.30 3.76 0.00", "C 2.60 3.01 0.00", "C 3.91 -0.75 0.00", "C -3.91 0.75 0.00", "C -2.61 -3.01 0.00", "C -1.30 -3.76 0.00", "C -3.91 -0.75 0.00", "C -2.62 -1.51 0.00", "C -2.61 1.51 0.00", "C -1.31 0.77 0.00", "C -2.60 3.01 0.00", "C 0.01 -3.02 0.00", "C 1.30 -3.76 0.00", "C -1.32 -0.74 0.05", "C 0.01 -1.51 0.05"], "top_of_the_path": ["Cu 0.00 0.00 -0.56", "C 0.28 1.81 -0.03", "C 1.43 1.15 -0.03", "C -1.31 3.82 -0.01", "C 0.04 3.19 -0.01", "C 2.68 -3.12 0.01", "C 1.43 -1.15 -0.03", "C 2.75 -1.63 -0.01", "C 2.75 1.63 -0.01", "C 3.97 0.77 -0.01", "C 1.36 3.88 0.01", "C 2.68 3.12 0.01", "C 3.97 -0.77 -0.01", "C -4.04 0.76 0.01", "C -2.65 -3.05 -0.01", "C -1.32 -3.82 -0.01", "C -4.04 -0.76 0.01", "C -2.78 -1.57 -0.01", "C -2.78 1.57 -0.01", "C -1.71 0.67 -0.03", "C -2.65 3.05 -0.01", "C 0.03 -3.19 -0.01", "C 1.36 -3.88 0.01", "C -1.71 -0.67 -0.03", "C 0.28 -1.81 -0.03"]}, "run_times": ["relaxation with r²SCAN+rVV10 in our DFT code (2 atoms): 4 s on 8 vCPUs (AMD EPYC).", "starting structures, relaxed by the learned potential PET-MAD-S 1.6 (72 atoms): 51 s on 4 vCPUs (AMD EPYC).", "r²SCAN+rVV10 relaxations in our DFT code, with searches for lower electronic states, 6 runs (72 to 73 atoms): 77 to 278 s each on 16 vCPUs (AMD EPYC).", "a search for resting places and paths, by the learned potential PET-MAD-S 1.6 (73 atoms): 387 s on 8 vCPUs (AMD EPYC).", "r²SCAN+rVV10 climbing elastic band in our DFT code, with a search for lower electronic states at its top (73 atoms): 1,306 s on 16 vCPUs (AMD EPYC).", "single points in our DFT code, with searches for lower electronic states, by r²SCAN+rVV10, rev-vdW-DF2, RPBE, 5 runs (1 to 73 atoms): 31 to 1,133 s each on 16 vCPUs (AMD EPYC, Intel Xeon Platinum 8488C).", "HSE06+rVV10 single point in our DFT code, started from r²SCAN+rVV10's, with searches for lower electronic states, 4 runs (1 to 73 atoms): 22 to 47 s each on one H200.", "single points in our DFT code, with searches for lower electronic states, by r²SCAN+rVV10 (72 atoms): 112 s on 16 vCPUs (AMD EPYC).", "r²SCAN+rVV10 relaxation of the solid metal in our DFT code (1 atoms): 8 s on 8 vCPUs (AMD EPYC)."]}